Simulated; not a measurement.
{"formula": "Mg3V2O8", "space_group": "Cmce", "property": "core-level binding energy in X-ray photoemission", "of": {"line": "Mg 2p3/2"}, "method": {"name": "HSE06 without the valence electrons' spin–orbit coupling, with a core electron taken out of one atom in a supercell of 104 atoms, and the valence electrons relaxed (ΔSCF)", "program": "dft", "known_error": "In our tests without moments, this calculation in HSE06 missed 25 measured lines of B to Ti by 0.45 eV on average, mostly on the low side."}, "notes": ["The hole leaves the supercell charged. The DFT code adds 0.55 eV for its periodic images, with the electrons' permittivity of 3.5 to 3.6 that it gives in r²SCAN.", "Counted from the valence band's top, an energy tells as much of that top as of the atom's charge, and a spectrum that is counted from the Fermi level would lie higher.", "The sites of Mg are numbered as the structure lists them, and a value without a site is the mean over its atoms.", "The energies are the calculation's own, with no measured line to set their scale. In the supercell, the DFT code's search for a lower state of the electrons was off. Satellites, vibrations and surfaces are left out.", "The remaining notes are on the crystal's structure and ground state.", "In our tests on thirteen oxides of pentavalent V, the gap in r²SCAN was from 13% narrower than the measured one to 30% wider, and more often wider."], "caution": "The crystal's structure or ground state is in some doubt; see the notes after the results.", "values": {"binding_energy_from_the_valence_band_top_eV": 46.71, "binding_energy_from_the_valence_band_top_by_site_eV": {"Mg1": 46.82, "Mg2": 46.65}, "counted_from": "the valence band's top"}, "structure": {"cell": {"a": 6.032, "b": 11.436, "c": 8.292}, "sites": [["Mg", "4a", 0, 0, 0], ["Mg", "8e", 0.25, 0.1357, 0.25], ["V", "8f", 0, 0.1203, 0.6197], ["O", "8f", 0, 0.0024, 0.2458], ["O", "8f", 0, 0.2482, 0.7262], ["O", "16g", 0.2285, 0.1176, 0.501]], "relaxed_in": "r²SCAN", "starting_structure": "a calculated one from the Materials Project"}, "ground_state": {"method": "r²SCAN", "program": "dft", "energy_above_hull_meV_per_atom": 0, "magnetic_order": "none"}, "notes_on_the_results": {"notes": ["The same calculation in plain r²SCAN gives a mean of 48.79 eV. Part of that difference is the core's own, and alike in all of the element's crystals.", "The remaining notes are on the crystal's structure and ground state.", "Learned potentials relaxed some other structures of this formula and put them higher, and DFT didn't calculate them, so one may still be lower."]}, "run_times": {"this_property": ["HSE06 single point (26 atoms, 3×3×3 k-mesh): 17 s on 16 vCPUs (AMD EPYC).", "r²SCAN DFPT permittivity and Born charges with their ground state (26 atoms, 45 k-points, 45-point k-mesh for the density and further k-points of its own for the field's response): 12 s on 16 vCPUs (AMD EPYC).", "pydefect, image-charge correction: 1 s on 4 vCPUs (AMD EPYC).", "HSE06 ΔSCF core-level binding energy from a ground state and a spin-polarised core-hole run, 2 runs (104 atoms, 4 k-points): 17 to 46 min each on 32 vCPUs (AMD EPYC).", "r²SCAN single point (26 atoms, 16 k-points): 8 s on 4 vCPUs (AMD EPYC).", "r²SCAN ΔSCF core-level binding energy from a ground state and a spin-polarised core-hole run, 2 runs (104 atoms, 4 k-points): 82 s to 1.8 min each on 16 vCPUs (AMD EPYC).", "Together these used 35 vCPU-hours."]}}